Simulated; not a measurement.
{"formula": "BiIrSe", "space_group": "P2_13", "property": "point defect", "of": {"defect": "S on Se's site"}, "method": {"name": "HSE06 supercell at one k-point, with the atoms held where r²SCAN left them after a search in PBEsol, and corrected for its size", "program": "VASP 6.6.1, with our DFT code for the band gap and the permittivities, and pydefect 0.10.1 for the correction", "known_error": "This sort of defect wasn't checked systematically, but donors' levels deeper than 0.1 eV were 0.3 eV from measured ones on average, and anion vacancies' 0.5 eV."}, "notes": ["An electron that might trap itself beside it wasn't sought. Only the nearest neighbours are listed, so longer bonds may be left out.", "The remaining notes are on the crystal's structure and ground state.", "Without spin–orbit coupling, the gap in r²SCAN of a compound of Pb, Bi or Po can be far wider than the real one, as it is in PbTe and Bi₂Te₃.", "With spin–orbit coupling a gap in r²SCAN is usually too narrow, so it needn't be nearer the real one than the gap without."], "structure": {"cell": {"a": 6.345}, "sites": [["Bi", "4a", 0.3703, 0.3703, 0.3703], ["Ir", "4a", 0.0132, 0.0132, 0.0132], ["Se", "4a", 0.6208, 0.6208, 0.6208]], "relaxed_in": "r²SCAN", "starting_structure": "a calculated one from the Materials Project"}, "values": {"host_band_gap_eV": 1.18, "stable_charges": [0], "transition_levels": []}, "ground_state": {"method": "r²SCAN", "program": "our DFT code", "energy_above_hull_meV_per_atom": 0, "magnetic_order": "none"}, "notes_on_the_results": {"notes": ["Charges from +2 to −2 were calculated, in a supercell of 48 atoms whose images lie 11.0 Å apart. There, at one mean-value k-point, away from Γ, VASP relaxed 13 defect structures with PBEsol, and then, with r²SCAN, the best at each charge that the defect held. A relaxation stops, often at its first step in the second functional, once it is predicted to gain under 4 meV more in the first or 8 meV in the second, and that gain is counted. One that runs out of steps may have up to 50 meV left. The size correction (after Kumagai and Oba) uses a static permittivity of 27.", "VASP then ran HSE06 on one of the defect's structures and on the perfect cell, with the atoms held. Those are the states that were stable in r²SCAN or might become so, and the hybrid hasn't tested any other charge. The valence-band top is the perfect cell's highest level, moved by r²SCAN's step from its k-point to the true top, and the gap of 1.2 eV is HSE06's by our DFT code. These values leave out spin–orbit coupling, which narrows the ground state's gap by 0.16 eV.", "The defect is neutral at every Fermi level, with no level found in the gap. No positive state was found to be stable in the gap. No negative state was found to be stable in the gap.", "Counting from the valence-band top, the study from r²SCAN's energies, in the same gap, has no level in the gap.", "At a charge of 0, it has 3 Ir at 2.48 to 2.52 Å and 1 Bi at 2.69 Å, where Se had 3 Ir at 2.57 Å and 1 Bi at 2.75 Å."]}, "run_times": {"this_property": ["Our DFT code, HSE06 single point with band energies (12 atoms, 54 k-points, bands at 4 k-points): 85 s on 16 vCPUs (AMD EPYC).", "Our DFT code, HSE06 single point (12 atoms, 54 k-points): 32 s on 16 vCPUs (AMD EPYC).", "Our DFT code, r²SCAN single point with band energies (12 atoms, 5×5×5 k-mesh, bands at 4 k-points): 17 s on 4 vCPUs (AMD EPYC).", "Our DFT code, r²SCAN DFPT Γ-point phonons, permittivity and Born charges with their ground state (12 atoms, 5×5×5 k-mesh, further k-points of its own for the field's response): 78 s on 16 vCPUs (AMD EPYC).", "pydefect, finite-size charge corrections, 12 runs: 3 to 4 s each on 4 vCPUs (Intel Xeon), summing to 40 s.", "Its runs, timed or not, include those on the perfect crystal, and the semilocal search for the defect's structures."]}}